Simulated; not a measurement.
{"property": "binding of a point defect to a dislocation", "host": "ZnO", "host_structure": "wurtzite", "dislocation": "perfect basal screw dislocation", "burgers_vector": "1/3⟨11-20⟩, 3.24 Å long", "line": "⟨11-20⟩", "form": "shuffle set, in the middle of a six-membered ring (rings as seen along the line)", "defect": "S in place of O", "series": ["Substitutes for O, and its vacancy, at the perfect basal screw dislocation (shuffle set) in ZnO, by defect", "S in place of O at the dislocations of ZnO, by dislocation"], "definition": "The defect's energy in the perfect crystal less that at its best place found at the core, each over the same cell without it, so that a positive value means attraction. The defect is defined by the atoms added and removed, and may take any shape. The main value has the Fermi level at the middle of each method's own gap, and on each side the charge that HSE06 makes stable there, among those found. The cores' own bands keep their filling.", "cell": "A periodic cell of 576 atoms, 12.9 Å long along the line, has two straight dislocations of opposite sign. Each lies 16 Å from the nearest other, and the cell was strained to cancel its mean stress, except along the line. They were begun undissociated, and the cell is too small for widely split partials. One dislocation takes the defect.", "method": "Plane-wave PAW DFT in our DFT code, at 0 K, with no vibrations or spin–orbit coupling. Every run has a cutoff of 330 eV (the middle of its fade, and below the program's default for many elements) and Gaussian smearing of 0.01 eV. r²SCAN relaxed the structures, at its own lattice. The values in HSE06 and a dielectric-dependent r²SCAN hybrid (23.0% exact exchange, which is 1/ε∞ in r²SCAN) are single points on those. Each supercell's energy follows our DFT code's search for lower electronic states, magnetic ones included. The reference is a perfect supercell of 576 atoms with the same length along the line. Forces are under 0.02 eV/Å, at the k-point (¼, ¼, ¼). Charged cells have Kumagai and Oba's correction, with r²SCAN's static permittivity (a mean of 9.1), and the two cells are aligned by the potential at the atoms farthest from the cores. A charge counts only where our own test finds its carriers bound to the defect, and not spread through the cell or along a core. A carrier that only a hybrid's own relaxation would trap is missed.", "search": "At the core the learned potential PET-MAD made 58 relaxations, from unlike sites and from random leaps. At each charge of the main search another learned potential relaxed 36 starts. DFT relaxed 16 structures: the lowest of those and some sites picked for their strain or bonding, and at other charges its own lowest and some with a bond opened. The perfect crystal was searched likewise, with 5 in DFT.", "known_errors": "This kind of calculation missed its small check against measurements. In Si, r²SCAN binds neutral O 44% and neutral B 90% more strongly than measured, and neutral Au 53% more weakly, though measurements average over sites. A weaker check of sites, mostly against images of nitride alloys, passed with 9 of 10: in eight cases in GaN, AlN and diamond (four from one experiment) r²SCAN puts the solute on the observed side of the core, as its size alone would, and in GaN it picks the dislocation that gathers more Al, but not the one that gathers more Mg. Binding energies in other hosts, and the charge levels, are unchecked. In 15 repeats, a cell with 1.8 times the atoms changed r²SCAN's binding by 0.025 eV (3%) on average, and by up to 0.08 eV (20%) for a charged dopant in GaAs. In 5, a longer line changed it by 0.016 eV (1%) on average. In 29 random cases, two searches from different seeds, one twice as wide and neither with exchanges of atoms, gave main values within 0.05 eV in 25. For a vacancy and an interstitial in SiC they differed by 0.6 and 0.7 eV (19 and 66%). In 6 cases the energy at some charge differed by over 0.1 eV, so the other charges and the levels are less sure. On 67 bindings in 14 semiconductors, r²SCAN in VASP differed by 0.024 eV (2%) on average, and at most by 0.18 eV (43%), for Cu in InP. That leaves out five in which VASP ended in another spin state, and those in which it gave no value. In 58 tests of r²SCAN, PBEsol and RPBE on small cells, these settings gave forces within 0.5% of those at 600 eV with the default cores.", "charge": {"at_the_core": 0, "in_the_perfect_crystal": 0}, "binding_energy_eV": {"r²SCAN": 0.45, "HSE06": 0.54, "dielectric-dependent r²SCAN hybrid": 0.54}, "agreement": "All find attraction. They span 0.09 eV, or 18% of their mean size.", "by_charge": {"+2": {"r²SCAN at the core": "1 O at 1.70 Å, 0.0 μB, and metastable, as freeing carriers to a band gains 0.24 eV", "r²SCAN in the perfect crystal": "1 O at 1.75 Å, 0.0 μB, and metastable, as freeing carriers to a band gains 1.78 eV"}, "+1": {"r²SCAN at the core": "leaves holes in a band", "r²SCAN in the perfect crystal": "not calculated"}, "0": {"r²SCAN at the core": "4 Zn at 2.29–2.33 Å, 0.0 μB", "r²SCAN in the perfect crystal": "4 Zn at 2.24–2.25 Å, 0.0 μB", "binding_eV": {"r²SCAN": 0.45, "HSE06": 0.54}}, "−2": {"r²SCAN at the core": "leaves electrons in a band", "r²SCAN in the perfect crystal": "leaves electrons in a band"}}, "charge_levels": {"about": "Transitions between the charges that count, in eV above the perfect crystal's valence edge, so with no shallow, hydrogen-like ones. HSE06 has only the charges that r²SCAN makes stable, or nearly so, in or near its gap, at the core or in the crystal. The core's are given only within the window in which the clean core stays neutral, as judged by the clean array's bands and by opening a bond to trap two carriers, with like trials of one.", "r²SCAN": {"crystal's_gap": 1.26, "in_the_perfect_crystal": "none found", "window": [0.01, 1.19], "at_the_core": "none found", "binding_eV_with_the_Fermi_level_at_the_window's_ends": [0.45, 0.45]}, "HSE06": {"crystal's_gap": 2.54, "in_the_perfect_crystal": {"+2/0": 0.01}, "window": [0.03, 2.46], "at_the_core": {"+2/0": 0.83}, "binding_eV_with_the_Fermi_level_at_the_window's_ends": [2.15, 0.54]}}, "by_place": {"about": "r²SCAN's binding at each unlike place that it relaxed, with the charge 0 there and in the perfect crystal.", "columns": ["x from the core's middle (Å)", "y", "the clean site's volume (% over the crystal's)", "nearest atoms", "binding (eV)"], "rows": [[0.8, 1.0, 0.6, "4 Zn at 2.29–2.33 Å", 0.45], [-0.9, -1.5, -0.6, "5 Zn at 2.28–2.82 Å", 0.37], [-2.0, 1.0, -1.8, "5 Zn at 2.26–2.81 Å", 0.25], [1.8, -1.5, -2.6, "4 Zn at 2.24–2.29 Å", 0.08], [7.4, 8.8, -0.3, "4 Zn at 2.24–2.25 Å", -0.02, "between the dislocations"]]}, "structures_in_r²SCAN": {"about": "Of the main states. Atoms are given in Å from the guest, with z along the line, and at the core y normal to (0001). The crystal's nearest neighbours are 1.97 Å apart. A Löwdin charge depends on its basis, and suits only a comparison of the two places.", "clean_core": {"period_ang": 3.24, "in_6.47_ang_of_line": {"rings_of_3_4_5_or_7_atoms": {}, "atoms_without_their_four_usual_neighbours": {}}, "shortest_and_longest_bonds_ang": {"Zn–O": [1.96, 2.06]}, "least_and_greatest_bond_angle_deg": [88, 132]}, "at_the_core": {"ang_from_the_core's_middle": 1.3, "clean_site's_Voronoi_volume_percent_over_the_crystal's": 0.6, "clean_site's_neighbours": {"Zn": 4}, "electron's_potential_energy_at_the_clean_site_over_the_far_atoms'_eV": 0.11, "nearest_atoms": "4 Zn at 2.29–2.33 Å", "ang_off_its_site": 0.04, "host_atoms_that_moved_over_0.3_bonds": 0, "Lowdin_charge_e": -1.11, "moment_added_to_the_cell_muB": 0.0, "atoms": ["S 0.00 0.00 0.00", "Zn 1.13 0.71 1.86", "Zn 1.15 0.73 -1.85", "Zn -2.01 0.72 0.90", "Zn 0.13 -2.17 -0.83", "O -2.85 0.00 -0.76", "Zn -1.73 0.61 -2.37", "O 1.11 -2.66 0.85", "Zn 0.09 -1.92 2.44", "Zn 0.09 3.17 0.26", "O 1.08 2.67 -1.40", "Zn -2.66 -1.89 -0.03", "O -1.79 2.66 0.71", "O 2.94 0.02 1.50", "O 0.04 0.01 -3.32", "O 0.03 -0.01 3.35", "O 1.06 2.67 1.92", "O -1.68 -2.53 1.65", "O 2.95 0.03 -1.84", "O -1.69 -2.58 -1.61"]}, "in_the_perfect_crystal": {"nearest_atoms": "4 Zn at 2.24–2.25 Å", "ang_off_its_site": 0.02, "host_atoms_that_moved_over_0.3_bonds": 0, "Lowdin_charge_e": -1.12, "moment_added_to_the_cell_muB": 0.0, "relaxation_volume_from_the_cell's_pressure_ang3": 11.8, "atoms": ["S 0.00 0.00 0.00", "Zn 1.07 0.74 1.83", "Zn 1.07 0.74 -1.83", "Zn -2.12 0.74 0.00", "Zn 0.00 -2.25 0.00", "Zn 0.00 3.21 0.00", "O -1.91 -2.68 0.00", "O 0.97 -2.68 -1.66", "O 0.97 -2.68 1.66", "O -1.91 2.70 0.00", "O 0.01 0.02 -3.31", "O 0.01 0.02 3.31", "O 0.97 2.70 1.66", "O 0.97 2.70 -1.66", "O -2.88 0.02 -1.65", "O -2.88 0.02 1.65", "O 2.88 0.02 -1.67", "O 2.88 0.02 1.67"]}}, "run_times": ["r²SCAN relaxation of the host alone in the dipole's cell, with a search for lower electronic states, in our DFT code (576 atoms): 30 s on one H100.", "a search of a defect's sites and shapes, with the learned potential PET-MAD, 2 runs (576 atoms): 310 to 378 s each on 16 vCPUs (AMD EPYC 9755).", "r²SCAN relaxation of the defect in the dipole's cell, with a search for lower electronic states, in our DFT code, 16 runs (576 atoms): 29 to 75 s each on one H100.", "relaxations with a learned potential, and not DFT, 7 runs (576 atoms): 4 to 9 s each on one shared H100.", "r²SCAN relaxation of the host after the guest has left, in the dipole's cell, with a search for lower electronic states, in our DFT code, 2 runs (576 atoms): 33 to 40 s each on one H100.", "HSE06 single point of the defect in the dipole's cell, with a search for lower electronic states, in our DFT code, 2 runs (576 atoms): 67 to 70 s each on one H100.", "HSE06 single point of the host alone in the dipole's cell, with a search for lower electronic states, in our DFT code (576 atoms): 65 s on one H100.", "r²SCAN relaxation of carriers that the clean core traps, in the dipole's cell, with a search for lower electronic states, in our DFT code, 4 runs (576 atoms): 35 to 72 s each on one H100.", "dielectric-dependent r²SCAN hybrid single point of the defect in the dipole's cell, with a search for lower electronic states, in our DFT code (576 atoms): 90 s on one H100.", "dielectric-dependent r²SCAN hybrid single point of the host alone in the dipole's cell, with a search for lower electronic states, in our DFT code (576 atoms): 84 s on one H100.", "r²SCAN relaxation of the host alone in the perfect supercell, with a search for lower electronic states, in our DFT code (576 atoms): 26 s on one H100.", "r²SCAN relaxation of the defect in the perfect supercell, with a search for lower electronic states, in our DFT code, 5 runs (576 atoms): 29 to 51 s each on one H100.", "HSE06 single point of the defect in the perfect supercell, with a search for lower electronic states, in our DFT code, 2 runs (576 atoms): 70 to 71 s each on one H100.", "HSE06 single point of the host alone in the perfect supercell, with a search for lower electronic states, in our DFT code (576 atoms): 68 s on one H100.", "dielectric-dependent r²SCAN hybrid single point of the defect in the perfect supercell, with a search for lower electronic states, in our DFT code (576 atoms): 88 s on one H100.", "dielectric-dependent r²SCAN hybrid single point of the host alone in the perfect supercell, with a search for lower electronic states, in our DFT code (576 atoms): 78 s on one H100."]}